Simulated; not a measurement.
{"title": "HF breaking the last Si–N back bond of (*NH)Si(CH₃)₃, on α-cristobalite SiO₂(101) with 4.9 single silanols per nm²", "sort": "cleavage of the last back bond", "process": "chemical etching, by neutral molecules or atoms in a vacuum, with no ions, light or solvent", "equation": "(*NH)Si(CH₃)₃ + HF(g) → *NH₂ + SiF(CH₃)₃(g)", "notation": "A star marks an atom that is bound to the rest of the solid, a dot a dangling bond, and (g) one molecule or atom in the gas.", "surface": "α-cristobalite SiO₂(101) with 4.9 single silanols per nm². In place of one OH, a further Si atom with CH₃, CH₃ and CH₃ was bound to the surface through NH.", "molecules": ["HF, hydrogen fluoride"], "series": [{"series": "A molecule breaks one of a surface atom's bonds (the proton's relay: none; the surface: α-cristobalite SiO₂(101) with 4.9 single silanols per nm²; the site: 1; the bond: to *NH (a back bond); the atom's end groups: (CH₃)₃; the atom's bonds to the solid: 1; the added atom: Si through NH)", "what_changes": "the etchant", "here": "HF"}, {"series": "A molecule breaks one of a surface atom's bonds (the etchant: HF; the surface: α-cristobalite SiO₂(101) with 4.9 single silanols per nm²; the site: 1; the bond: to *NH (a back bond); the atom's end groups: (CH₃)₃; the atom's bonds to the solid: 1; the added atom: Si through NH)", "what_changes": "the proton's relay", "here": "none"}, {"series": "A molecule breaks one of a surface atom's bonds (the etchant: HF; the proton's relay: none; the surface: α-cristobalite SiO₂(101) with 4.9 single silanols per nm²; the site: 1; the bond: to *NH (a back bond); the atom's bonds to the solid: 1; the added atom: Si through NH)", "what_changes": "the atom's end groups", "here": "(CH₃)₃"}], "method": {"slab": "The slab was cut from the bulk crystal, with two sheets of tetrahedra. Its lowest layers are held at the bulk's places, and their cut bonds are capped with H. Its top was annealed with the learned potential PET-MAD-S 1.6, and r²SCAN+rVV10 then chose among several forms. For this record DFT relaxed all but the 40 held atoms of the slab's 125 (Si₃₃C₃H₂₅NO₆₃), in a periodic cell of 12.86 by 12.86 Å at 99° (1.63 nm²) that is 27.5 Å high. The cell's sides and the held atoms' places were set beforehand, with our DFT code, another plane-wave PAW code.", "dft": "Plane-wave PAW DFT in VASP 6.6.1, with a cutoff of 500 eV, the Γ point alone, Gaussian smearing of 0.01 eV and a dipole correction. Each gas is one molecule in a box, at the same cutoff. The PAW datasets are VASP's C_GW_new, F_GW_new, H_GW, N_GW_new, O_GW_new and Si, whose projectors are applied in real space on slabs. Structures were converged on r²SCAN+rVV10's own forces, to 0.03 eV/Å unless a doubt says otherwise, by our optimiser, in which a learned potential only chooses the next point. Each energy is then a single point from a fresh start, with its total moment held at a whole number. Where a closed shell on a slab had orbitals that polarise easily, or a narrow gap, a start with opposed moments was tried too, and a triplet if that won, if the gap was narrow or, in r²SCAN+rVV10, if one atom had filled and empty levels close together. A molecule with a small gap was tried at other total moments. Other methods began from r²SCAN+rVV10's moments, and on a slab kept an open shell's total. The lowest state is given, and that search can miss a lower one. The values in HSE06-D3(BJ), rev-vdW-DF2 and RPBE are such single points on r²SCAN+rVV10's structures, and not those methods' own minima or saddles. RPBE has no dispersion term, so can put a state that dispersion binds, as it does a large adsorbed molecule, far too high. Short launches in RPBE start each run, seed its spins, and print the charges of r²SCAN+rVV10's orbitals, which they then hold still. Their energies and forces, of which VASP can warn, aren't used. HSE06's exact exchange is on VASP's coarser grid (PRECFOCK = Fast), which by an estimate puts about 1% of such cases off by 0.02 to 0.05 eV, or over 10% of a small value.", "search": "Paths were searched with the potential PET-MAD (PET-MAD-S 1.6, learned from r²SCAN without spin), with D3(BJ) added. From 1 choice of reacting atoms it relaxed 179 poses with the bonds half made, tried to climb from 34 of them to saddles, and drove the bonds from 16 other starts, and found 25 paths, repeats included. 5 of the lowest paths were then tried in DFT. The record gives one that runs downhill from the gas if there is one, and otherwise the lowest, preferring those without side reactions. Each saddle has a negative curvature in DFT, and was followed down on both sides. A lower path, or another reaction altogether, may exist. Any barrier between the gas and the path's start wasn't searched for in DFT. Beside those counts, a second search from 40 new starts, with another learned potential, offered DFT two further paths. The path that is given came from it. The lowest product was also sought by a second search, from new starts. Adsorbed forms were then sought again, by 114 relaxations on PET-MAD, this time also keeping those in which a proton passes to a base. DFT relaxed none of the new forms.", "clusters": "A value “on a cluster” is the slab's in HSE06-D3(BJ), plus the named method's less HSE06-D3(BJ)'s on C3H14FNSi2, which is cut from each structure around the reacting atoms, with H on its 3 cut bonds. A gas is its own cluster. Those runs are PySCF's, all-electron and scalar-relativistic (X2C), with density fitting and no counterpoise correction. The functionals are in x2c-TZVPPall with added diffuse functions, and the VV10 and rVV10 terms are evaluated on densities that were converged without them. CCSD(T) is on restricted Hartree–Fock orbitals in x2c-TZVPPall, with a frozen core, and without the empty natural orbitals that MP2 and HSE06 hardly fill. MP2 adds those orbitals and the step to x2c-QZVPPall with diffuse functions, without extrapolating. Whatever the cluster leaves out, such as most of a molecule's binding by dispersion, stays the hybrid's. As a test of the cut, the change from r²SCAN+rVV10 to HSE06-D3(BJ) in the reaction energy differs by 0.07 eV between cluster and slab, or 10% of that value. In six steps of deposition, ωB97M-V's values on a cluster lay a mean 0.07 eV (6%) from its values on the whole slab in our DFT code, mostly binding more, and 0.19 eV (25%) for one adsorption.", "zero_point_terms": "They are harmonic, from the vibrations of 18 atoms at and around the reacting bonds, with all the others held. DFT's are from central differences of 0.03 Å, which soften the turning of an X–H, so that a free H₂'s or HF's reads up to about 200i cm⁻¹. "}, "known_errors": ["Where 17 saddles from the same search were set against experiments, mostly for small molecules on silicon and metals, r²SCAN+rVV10's energy from the gas was off by 0.38 eV on average (70% of their mean size), and too low in 16. Against seven measured activation energies of eliminations from silanes, halodisilanes and germanes in the gas, r²SCAN+rVV10 with zero-point terms was off by 0.18 eV on average (8%), and missed our mark on the changes between like reactions (0.28 eV off, or about 100% of their mean size). On those molecules ωB97M-V (7%) and CCSD(T) (5%) met our marks. The highest step of one atom's removal didn't predict the measured activation energies of eight whole etches of Si and SiO₂, and missed our mark. Three of those, all by halogens or their atoms, had a stage for which no path to a stable product was found, and the other five were off by 0.8 eV on average (about 80%). These checks, and any counts of repeated searches, are from calculations in our DFT code, another code. The quickest 26 of 28 steps that were searched afresh in both codes had the same sort of outcome, though in one a search found only a part of the path. Their r²SCAN+rVV10 barriers and other energies differed by a mean 0.018 eV (under 2%), and by at most 0.05 eV but for two reaction energies (0.13 and 0.28 eV), whose searches probably found different products. The other 2 weren't compared.", "In a random 44 steps with a whole barrier, a harder search from another seed moved that by a mean 0.04 eV (3%), and lowered no highest saddle by over 0.05 eV, but in two it found only a barrier 0.3 or 0.5 eV (5 or 48%) higher. Of eight with a partial or stray path, it lowered one by 1.05 eV (75% of those barriers' mean). Of 11 with no barrier, it gave a saddle in one. ", "Energies are electronic ones, extrapolated to no smearing, with no zero-point, thermal or entropy terms and no spin–orbit coupling. They hold for this slab and coverage, and the slab's size wasn't varied for this case.", "A lower adsorbed form may still lie nearby. "], "doubts": ["Some of these results are doubtful; see the notes after them."], "reacting_bonds": {"mechanism_searched": "The reacting Si atom gains F, and the N atom from which it parts gains H.", "site_and_mechanism": "directly", "bonds_to_form": ["Si112–F126", "N111–H127"], "bonds_to_break": ["F126–H127", "Si112–N111"]}, "outcome": "One saddle was found on the path.", "values": [{"quantity": "barrier, for a later part of the step", "definition": "The energy of the saddle less that of the path's start. Each method takes its own largest such value, among the sound states that it calculated, so in CCSD(T) on a cluster and HSE06-D3(BJ) it's from the adsorbed complex to the saddle.", "eV": {"r²SCAN+rVV10": 0.55, "CCSD(T) on a cluster": 0.51, "HSE06-D3(BJ)": 0.64, "rev-vdW-DF2": 0.62, "RPBE": 0.62, "ωB97M-V on a cluster": 0.48}, "agreement": "The slab's 3 methods with dispersion span 0.09 eV, or 16% of r²SCAN+rVV10's value.", "zero_point_term_to_add_eV": {"r²SCAN+rVV10": 0.06}}, {"quantity": "saddle's energy from the gas, for a later part of the step", "definition": "The energy of the saddle less that of the reactants apart. It's negative where the saddle lies below the gas's level.", "eV": {"r²SCAN+rVV10": -0.32, "CCSD(T) on a cluster": -0.12, "HSE06-D3(BJ)": -0.14, "rev-vdW-DF2": -0.22, "RPBE": 0.21, "ωB97M-V on a cluster": -0.22}, "agreement": "The slab's 3 methods with dispersion agree on the sign, and span 0.18 eV, or 56% of r²SCAN+rVV10's value. RPBE, without dispersion, has the opposite sign to r²SCAN+rVV10.", "zero_point_term_to_add_eV": {"r²SCAN+rVV10": 0.15}}, {"quantity": "reverse barrier, for a part of the step", "definition": "The energy of the saddle less that of the path's end.", "eV": {"r²SCAN+rVV10": 0.93, "CCSD(T) on a cluster": 0.99, "HSE06-D3(BJ)": 0.98, "rev-vdW-DF2": 0.92, "RPBE": 1.19, "ωB97M-V on a cluster": 0.94}, "agreement": "The slab's 3 methods with dispersion span 0.06 eV, or 6% of r²SCAN+rVV10's value.", "zero_point_term_to_add_eV": {"r²SCAN+rVV10": 0.05}}, {"quantity": "largest rise", "definition": "Each method's own largest rise from one state to a later one, between the reactants and the products, among the states that it calculated. In r²SCAN+rVV10 it's from the path's start to the saddle.", "eV": {"r²SCAN+rVV10": 0.55, "CCSD(T) on a cluster": 0.53, "HSE06-D3(BJ)": 0.64, "rev-vdW-DF2": 0.62, "RPBE": 0.62, "ωB97M-V on a cluster": 0.55}, "agreement": "The slab's 3 methods with dispersion span 0.09 eV, or 16% of r²SCAN+rVV10's value.", "zero_point_term_to_add_eV": {"r²SCAN+rVV10": 0.06}}, {"quantity": "adsorption energy", "definition": "The energy of the path's start less that of the reactants apart. It's negative where the gas binds, and includes a proton's move to a base. Only places near the reacting sites were searched.", "eV": {"r²SCAN+rVV10": -0.87, "CCSD(T) on a cluster": -0.6, "HSE06-D3(BJ)": -0.76, "rev-vdW-DF2": -0.83, "RPBE": -0.41, "ωB97M-V on a cluster": -0.69}, "agreement": "The slab's 3 methods with dispersion agree on the sign, and span 0.11 eV, or 13% of r²SCAN+rVV10's value. RPBE, without dispersion, has the same sign as r²SCAN+rVV10.", "zero_point_term_to_add_eV": {"r²SCAN+rVV10": 0.09}}, {"quantity": "reaction energy", "definition": "The energy of the products apart less that of the reactants apart. It's negative where the step releases energy. The surface after was relaxed from this path's end, and may not be in its lowest form.", "eV": {"r²SCAN+rVV10": -0.73, "CCSD(T) on a cluster": -0.58, "HSE06-D3(BJ)": -0.55, "rev-vdW-DF2": -0.65, "RPBE": -1.06, "ωB97M-V on a cluster": -0.61}, "agreement": "The slab's 3 methods with dispersion agree on the sign, and span 0.18 eV, or 25% of r²SCAN+rVV10's value. RPBE, without dispersion, has the same sign as r²SCAN+rVV10.", "zero_point_term_to_add_eV": {"r²SCAN+rVV10": 0.07}}, {"quantity": "reaction energy before anything leaves", "definition": "The energy of the path's end less that of the reactants apart.", "eV": {"r²SCAN+rVV10": -1.25, "CCSD(T) on a cluster": -1.11, "HSE06-D3(BJ)": -1.11, "rev-vdW-DF2": -1.13, "RPBE": -0.98, "ωB97M-V on a cluster": -1.16}, "agreement": "The slab's 3 methods with dispersion agree on the sign, and span 0.14 eV, or 11% of r²SCAN+rVV10's value. RPBE, without dispersion, has the same sign as r²SCAN+rVV10.", "zero_point_term_to_add_eV": {"r²SCAN+rVV10": 0.1}}, {"quantity": "desorption energy of what leaves", "definition": "The energy of the products apart less that of the path's end. It includes the surface's relaxation afterwards, and no barrier to it was searched for.", "eV": {"r²SCAN+rVV10": 0.52, "CCSD(T) on a cluster": 0.53, "HSE06-D3(BJ)": 0.56, "rev-vdW-DF2": 0.48, "RPBE": -0.08, "ωB97M-V on a cluster": 0.55}, "agreement": "The slab's 3 methods with dispersion agree on the sign, and span 0.08 eV, or 15% of r²SCAN+rVV10's value. RPBE, without dispersion, has the opposite sign to r²SCAN+rVV10.", "zero_point_term_to_add_eV": {"r²SCAN+rVV10": -0.03}}], "rate_constants": {"about": "log₁₀ of rates in s⁻¹ over one saddle at one site, by harmonic transition-state theory. Each takes its method's energies, and r²SCAN+rVV10's quantum vibrations of the atoms that the zero-point terms cover, with those under 50 cm⁻¹ raised to that. The spread is that of the methods with dispersion. It isn't the whole error, since tunnelling, other paths, anharmonic motion and the other atoms' entropy are left out. None is given where a barrier is too low for the theory, or from a molecule that the method binds by under 3kT. They haven't been checked against measurements, and aren't rates of growth or etching.", "tables": [{"of": "From the gas over the saddle. It's for a free site and an ideal gas at 1 Torr, and holds while adsorbed molecules mostly desorb again. None is given where they would mostly fill the site. That saddle is only a later part's, and an earlier one may lie higher.", "rates": [{"celsius": 25, "log10_per_second": {"r²SCAN+rVV10": null, "CCSD(T) on a cluster": 1.7, "HSE06-D3(BJ)": null, "rev-vdW-DF2": null, "RPBE": -3.8, "ωB97M-V on a cluster": null}}, {"celsius": 250, "log10_per_second": {"r²SCAN+rVV10": 3.6, "CCSD(T) on a cluster": 1.6, "HSE06-D3(BJ)": 1.7, "rev-vdW-DF2": 2.5, "RPBE": -1.6, "ωB97M-V on a cluster": 2.5}, "spread_in_decades": 2.0}, {"celsius": 600, "log10_per_second": {"r²SCAN+rVV10": 2.7, "CCSD(T) on a cluster": 1.5, "HSE06-D3(BJ)": 1.6, "rev-vdW-DF2": 2.1, "RPBE": -0.3, "ωB97M-V on a cluster": 2.1}, "spread_in_decades": 1.2}]}, {"of": "From the path's start over the saddle. The molecule can desorb instead, so this doesn't rank gases by how readily they react. That saddle is only a later part's, and an earlier one may lie higher. In CCSD(T) on a cluster another of the path's rises is larger, so there the step can be slower than this.", "rates": [{"celsius": 25, "log10_per_second": {"r²SCAN+rVV10": 2.1, "CCSD(T) on a cluster": 3.3, "HSE06-D3(BJ)": 0.8, "rev-vdW-DF2": 1.0, "RPBE": 0.9, "ωB97M-V on a cluster": 3.4}, "spread_in_decades": 2.6}, {"celsius": 250, "log10_per_second": {"r²SCAN+rVV10": 6.6, "CCSD(T) on a cluster": 7.3, "HSE06-D3(BJ)": 5.9, "rev-vdW-DF2": 6.0, "RPBE": 5.9, "ωB97M-V on a cluster": 7.3}, "spread_in_decades": 1.4}, {"celsius": 600, "log10_per_second": {"r²SCAN+rVV10": 9.0, "CCSD(T) on a cluster": 9.5, "HSE06-D3(BJ)": 8.6, "rev-vdW-DF2": 8.7, "RPBE": 8.6, "ωB97M-V on a cluster": 9.5}, "spread_in_decades": 0.9}]}, {"of": "Backwards from the path's end over the saddle. The molecule can desorb instead, so this doesn't rank gases by how readily they react. That saddle is only a later part's, and an earlier one may lie higher.", "rates": [{"celsius": 25, "log10_per_second": {"r²SCAN+rVV10": -5.2, "CCSD(T) on a cluster": -6.3, "HSE06-D3(BJ)": -6.0, "rev-vdW-DF2": -5.0, "RPBE": null, "ωB97M-V on a cluster": -5.4}, "spread_in_decades": 1.3}, {"celsius": 250, "log10_per_second": {"r²SCAN+rVV10": 1.7, "CCSD(T) on a cluster": 1.1, "HSE06-D3(BJ)": 1.2, "rev-vdW-DF2": 1.8, "RPBE": null, "ωB97M-V on a cluster": 1.5}, "spread_in_decades": 0.7}, {"celsius": 600, "log10_per_second": {"r²SCAN+rVV10": 5.3, "CCSD(T) on a cluster": 4.9, "HSE06-D3(BJ)": 5.0, "rev-vdW-DF2": 5.3, "RPBE": null, "ωB97M-V on a cluster": 5.2}, "spread_in_decades": 0.4}]}]}, "notes": ["A separate search over sites and conformers found no product of this equation alone that lies more than 0.05 eV below this path's."], "states": {"about": "All of these are r²SCAN+rVV10's, unless a key names another method. An atom's number is its place in the cell, and a bonded neighbour is any atom within about 1.3 times the sum of the covalent radii, which at a saddle can be a mere contact. Energies count from the surface before the step, with any arriving gas far away. An imaginary wavenumber is from DFT's curvature along a direction that the optimiser's model gave, so its size is roughly a lower limit. Stiff vibrations are the harmonic ones above 1300 cm⁻¹, of the atoms around the reacting bonds alone. A slab's gap and edges are those of the whole thin slab at its k-points, surface states and underside included, so they aren't the material's own. Where a molecule has no bound empty level, its LUMO is a state of its box. The dipole is the whole cell's, and is positive where its positive end is on top. Bader's charges are from VASP's smooth valence density, in basins that critic2 found, and in tests lay up to 0.23 e from those of our DFT code (about 6% of Si's, and 10% of H's). ", "in_order": [{"state": "the surface before the step", "is": "a minimum", "lengths_Å": {"Si112–N111": 1.76}, "bonded_neighbours_Å": {"N111": "H125 1.02, Si81 1.70, Si112 1.76", "Si112": "N111 1.76, C121 1.86, C117 1.86, C113 1.86"}, "bader_charges_e": {"N111": -2.01, "Si112": 2.86}, "gap_eV": {"r²SCAN+rVV10": 5.41, "HSE06-D3(BJ)": 6.24}, "band_edges_from_the_vacuum_eV": {"r²SCAN+rVV10": {"highest_filled": -6.78, "lowest_empty": -1.37}, "HSE06-D3(BJ)": {"highest_filled": -7.46, "lowest_empty": -1.22}}, "dipole_e_Å": 0.12, "angles_deg": {"Si112–N111–Si81": 125}}, {"state": "the arriving gas", "is": "a molecule of HF", "lengths_Å": {"F126–H127": 0.92}, "stiff_vibrations_per_cm": [4055], "bonded_neighbours_Å": {"F126": "H127 0.92", "H127": "F126 0.92"}, "bader_charges_e": {"F126": -0.77, "H127": 0.77}, "homo_lumo_gap_eV": {"r²SCAN+rVV10": 9.72, "HSE06-D3(BJ)": 10.73}}, {"state": "the adsorbed complex", "is": "a minimum off the path, the lowest that was found with the gas whole, which may lie at another site", "energy_eV": -0.87, "lengths_Å": {"F126–H127": 1.11, "H127–N111": 1.35, "F126–H102": 1.65}, "bonded_neighbours_Å": {"H102": "O98 0.98", "N111": "H125 1.02, H127 1.35, Si81 1.75, Si112 1.81", "F126": "H127 1.11", "H127": "F126 1.11, N111 1.35"}, "bader_charges_e": {"H102": 0.72, "N111": -1.92, "F126": -0.79, "H127": 0.65, "sum over the atoms from the gas": -0.14}, "gap_eV": {"r²SCAN+rVV10": 6.27, "HSE06-D3(BJ)": 7.09}, "dipole_e_Å": 0.15}, {"state": "the path's start", "is": "a minimum", "energy_eV": -0.87, "lengths_Å": {"Si112–F126": 3.39, "N111–H127": 1.16, "F126–H127": 1.32, "Si112–N111": 1.84}, "bonded_neighbours_Å": {"N111": "H125 1.03, H127 1.16, Si81 1.77, Si112 1.84", "Si112": "N111 1.84, C117 1.85, C113 1.85, C121 1.86", "F126": "none", "H127": "N111 1.16"}, "bader_charges_e": {"N111": -1.89, "Si112": 2.83, "F126": -0.79, "H127": 0.6, "sum over the atoms from the gas": -0.19}, "gap_eV": {"r²SCAN+rVV10": 6.34, "HSE06-D3(BJ)": 7.4}, "dipole_e_Å": 0.17}, {"state": "the saddle", "is": "a saddle", "energy_eV": -0.32, "lengths_Å": {"Si112–F126": 1.77, "N111–H127": 1.02, "F126–H127": 2.4, "Si112–N111": 2.25}, "angles_deg": {"H127–F126–Si112": 80, "N111–Si112–F126": 75, "F126–H127–N111": 81, "Si112–N111–H127": 106}, "bonded_neighbours_Å": {"N111": "H125 1.02, H127 1.02, Si81 1.75, Si112 2.25", "Si112": "F126 1.77, C117 1.87, C121 1.88, C113 1.91, N111 2.25", "F126": "Si112 1.77", "H127": "N111 1.02"}, "bader_charges_e": {"N111": -1.67, "Si112": 2.86, "F126": -0.88, "H127": 0.49}, "gap_eV": {"r²SCAN+rVV10": 5.18, "HSE06-D3(BJ)": 5.98}, "dipole_e_Å": -0.03}, {"state": "the path's end", "is": "a minimum", "energy_eV": -1.25, "lengths_Å": {"Si112–F126": 1.64, "N111–H127": 1.01, "F126–H127": 3.95, "Si112–N111": 4.21}, "bonded_neighbours_Å": {"N111": "H125 1.01, H127 1.01, Si81 1.70", "Si112": "F126 1.64, C117 1.85, C121 1.85, C113 1.85", "F126": "Si112 1.64", "H127": "N111 1.01"}, "bader_charges_e": {"N111": -1.7, "Si112": 2.9, "F126": -0.86, "H127": 0.49}, "gap_eV": {"r²SCAN+rVV10": 5.9, "HSE06-D3(BJ)": 6.78}, "dipole_e_Å": 0.42}, {"state": "the surface after the step", "is": "a minimum", "lengths_Å": {"N111–H127": 1.02}, "stiff_vibrations_per_cm": [1583, 3484, 3585], "bonded_neighbours_Å": {"N111": "H125 1.01, H127 1.02, Si81 1.71", "H127": "N111 1.02"}, "bader_charges_e": {"N111": -1.69, "H127": 0.49}, "gap_eV": {"r²SCAN+rVV10": 6.05, "HSE06-D3(BJ)": 6.97}, "band_edges_from_the_vacuum_eV": {"r²SCAN+rVV10": {"highest_filled": -7.46, "lowest_empty": -1.42}, "HSE06-D3(BJ)": {"highest_filled": -8.26, "lowest_empty": -1.29}}, "dipole_e_Å": 0.07}, {"state": "the leaving gas", "is": "a molecule of SiC₃H₉F", "lengths_Å": {"Si112–F126": 1.61}, "bonded_neighbours_Å": {"Si112": "F126 1.61, C113 1.86, C117 1.86, C121 1.86", "F126": "Si112 1.61"}, "bader_charges_e": {"Si112": 2.92, "F126": -0.86}, "homo_lumo_gap_eV": {"r²SCAN+rVV10": 7.29, "HSE06-D3(BJ)": 7.62}}]}, "structures": {"about": "Positions in Å of the reacting groups and the atoms that hold them, with the vacuum along +z. The minima and saddles are r²SCAN+rVV10's. The slab is periodic in its plane, so two bonded atoms may be printed a cell apart.", "the path's start": "Si81 5.11 12.36 12.73; N111 4.74 11.72 14.34; Si112 5.80 12.05 15.81; C113 7.52 11.46 15.47; H114 7.95 11.93 14.59; H115 8.17 11.71 16.33; H116 7.57 10.37 15.35; C117 5.68 13.88 16.08; H118 6.19 14.44 15.30; H119 4.64 14.19 16.12; H120 6.15 14.14 17.04; C121 4.96 11.07 17.14; H122 5.47 11.20 18.10; H123 3.92 11.39 17.26; H124 4.96 10.00 16.91; H125 4.57 10.71 14.28; F126 2.60 12.79 14.97; H127 3.73 12.20 14.64", "the saddle": "Si81 5.08 12.33 12.74; N111 4.84 11.68 14.35; Si112 4.33 13.17 15.95; C113 6.10 12.73 16.50; H114 6.85 12.89 15.72; H115 6.36 13.38 17.34; H116 6.20 11.70 16.87; C117 4.51 14.92 15.35; H118 4.78 14.96 14.29; H119 3.57 15.49 15.45; H120 5.29 15.45 15.90; C121 3.42 12.89 17.57; H122 4.02 13.21 18.42; H123 2.45 13.40 17.60; H124 3.22 11.82 17.70; H125 5.67 11.20 14.68; F126 2.82 12.89 15.07; H127 4.09 10.99 14.35", "the path's end": "Si81 4.99 12.31 12.77; N111 4.57 11.52 14.22; Si112 3.94 15.02 16.49; C113 4.04 14.41 18.24; H114 4.50 13.43 18.30; H115 4.63 15.10 18.85; H116 3.04 14.35 18.69; C117 5.60 15.08 15.66; H118 6.16 14.15 15.78; H119 5.47 15.26 14.59; H120 6.21 15.89 16.06; C121 3.00 16.60 16.33; H122 3.46 17.39 16.94; H123 2.98 16.95 15.29; H124 1.96 16.49 16.66; H125 4.45 12.08 15.06; F126 3.10 13.87 15.67; H127 4.97 10.62 14.43"}, "notes_on_the_results": {"doubts": ["At the path's start F126–H127 parted already. No saddle was located for that, and one may lie higher."]}, "run_times": ["relaxations with the learned potential PET-MAD and D3(BJ) (125 atoms): 203 s on 8 vCPUs (Intel Xeon).", "search for the step's paths with the learned potential PET-MAD and D3(BJ) (127 atoms): 4,959 s on 16 vCPUs (AMD EPYC).", "starts for a second search with the learned potential PET-MAD and D3(BJ) (127 atoms): 274 s on 8 vCPUs (Intel Xeon).", "searches for saddles and their ends with a learned potential, and not DFT (127 atoms): 133 s on one shared H100.", "single points on a second search's paths with the learned potential PET-MAD and D3(BJ) (127 atoms): 447 s on 4 vCPUs (AMD EPYC).", "search for the lowest product with the learned potential PET-MAD and D3(BJ) (127 atoms): 502 s on 16 vCPUs (AMD EPYC).", "first guesses at the step's saddles with the learned potential PET-MAD and D3(BJ) (127 atoms): 417 s on 16 vCPUs (AMD EPYC).", "relaxations with a learned potential, and not DFT (113 atoms): 37 s on one shared H100.", "checks of the proposed structures with the learned potential PET-MAD and D3(BJ) (127 atoms): 83 s on 8 vCPUs (AMD EPYC).", "search for adsorbed complexes with the learned potential PET-MAD and D3(BJ) (127 atoms): 1,137 s on 16 vCPUs (AMD EPYC).", "single points of a molecule or a capped cluster in HSE06-D3(BJ), ωB97M-V, r²SCAN+rVV10, in a triple-zeta basis, in PySCF, 8 runs (2 to 21 atoms): 10 to 288 s each on 8 vCPUs (AMD EPYC, Intel Xeon).", "CCSD(T) of a molecule or a capped cluster in a triple-zeta basis, with MP2 in a quadruple-zeta one, in PySCF, 4 runs (2 to 19 atoms): 10 to 248 s each on 8 vCPUs (AMD EPYC, Intel Xeon).", "CCSD(T) of a molecule or a capped cluster in a triple-zeta basis, with MP2 in a quadruple-zeta one, in PySCF, 4 runs (21 atoms): 215 to 324 s each on 16 vCPUs (AMD EPYC, Intel Xeon)."]}